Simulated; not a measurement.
{"formula": "BaMgAu4Ga2", "space_group": "R-3m", "property": "Bader charges", "method": {"name": "r²SCAN, with Bader's analysis of the density", "program": "our DFT code", "known_error": "In our tests on over 100 crystals, our DFT code's and VASP's mean charges of an element differed by 0.01 e in the median, and by about 0.3 e at most, in perchlorates, where our DFT code's match a calculation with all the electrons."}, "notes": ["Sites are numbered by element in the order of the structure's list, and are given only where an element's atoms differ by 0.05 e or more.", "A Bader charge is not an oxidation state: in a salt it's usually smaller, and in an alloy it also counts how the atoms share the space.", "Our own script averages the atoms' charges, and gives any maximum of the density on a bond between two like atoms of a non-metal or metalloid to those atoms.", "Electrons between the atoms, as in an electride, count as an atom's unless the density has a maximum there.", "The values leave out spin–orbit coupling."], "values": {"mean_charges_e": {"Ba": 1.33, "Mg": 1.63, "Au": -0.97, "Ga": 0.46}, "charges_of_unlike_sites_e": {"Au1": -0.91, "Au2": -1.03}, "mean_basin_volumes_Å3": {"Ba": 27.2, "Mg": 5.3, "Au": 26.2, "Ga": 16.6}}, "structure": {"cell": {"a": 4.508, "c": 29.063}, "sites": [["Ba", "3a", 0, 0, 0], ["Mg", "3b", 0, 0, 0.5], ["Au", "6c", 0, 0, 0.1377], ["Au", "6c", 0, 0, 0.4071], ["Ga", "6c", 0, 0, 0.2386]], "relaxed_in": "r²SCAN", "starting_structure": "a calculated one from the Alexandria database"}, "ground_state": {"method": "r²SCAN", "program": "our DFT code", "energy_above_hull_meV_per_atom": 110, "magnetic_order": "none"}, "run_times": {"this_property": ["Our DFT code, r²SCAN single point with Bader charges (8 atoms, 578 k-points): 34 s on 4 vCPUs (Intel Xeon)."]}}